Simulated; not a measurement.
{"formula": "TiB2", "space_group": "P6/mmm", "property": "the elastic constants, and the bulk, shear and Young's moduli", "method": {"name": "small strains, starting from the crystal as relaxed in vdW-DF-cx", "program": "VASP 6.6.1", "run_in": "vdW-DF-cx", "as_run": ["VASP strained the relaxed crystal, in vdW-DF-cx."], "in_general": "The cell is strained slightly along each independent direction, its atoms are relaxed, and the elastic constants are read from the stresses, in the ground state's own method and magnetic order. The moduli are Hill's means for a dense polycrystal at 0 K. They say how a perfect crystal gives at first, and nothing of when it yields or breaks. Our DFT code, VASP or ABINIT gives the forces and stresses, and our own scripts fit the constants to them. Outside our DFT code they also relax the atoms, and they correct VASP's stress for its cutoff."}, "notes": ["VASP strained the relaxed crystal, in vdW-DF-cx."], "structure": {"cell": {"a": 3.027, "c": 3.202}, "sites": [["Ti", "1a", 0, 0, 0], ["B", "2d", "1/3", "2/3", 0.5]], "relaxed_in": "vdW-DF-cx", "starting_structure": "a measured one from the Crystallography Open Database"}, "values": {"bulk_modulus_in_GPa": 259, "shear_modulus_in_GPa": 261, "Young's_modulus_in_GPa": 586}, "notes_on_the_results": {"notes": ["Elastic constants in GPa (atoms relaxed under strains of about 2%, x along a and y in the plane of a and b): C₁₁ = 656, C₁₂ = 69.4, C₁₃ = 110, C₃₃ = 458, C₄₄ = 267.", "A polycrystal, by Hill's mean: bulk modulus 259 GPa, shear modulus 261 GPa, Young's modulus 586 GPa, Poisson's ratio 0.12."]}, "run_times": {"this_calculation": ["The learned potential PET-OMat, finite-difference Hessian to precondition DFT's relaxation, 4 runs (3 atoms): 1 to 13 s each on 4 vCPUs (AMD EPYC), summing to 27 s.", "VASP, vdW-DF-cx relaxation in a fixed cell for the elastic constants, 4 runs (3 atoms, 13,248 k-points): from 44 s (1 step) to 5.5 min (2 steps) on 16 vCPUs, summing to 11 min.", "Together these used 3.0 vCPU-hours."]}}